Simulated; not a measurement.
{"material": "amorphous SiO₂/largely crystalline HfO₂ with an oxide layer of 50% Lu and 50% Tl", "family": "dipole layers between amorphous silica and largely crystalline hafnia", "design": {"dopant": "Tl", "codopant": "Lu", "share": 50}, "added_cations_1e14_per_cm2": {"Lu": 3.63, "Tl": 3.63}, "method": "Learned potentials made this structure. NEP89 quenched the two films, and PET-MAD relaxed them, and then, with every mass set to 25 u, melted the middle of the stack at 5000 K, held it at 3200 K for 4.5 ps, cooled it to 1400 K in 9 ps and then to 100 K, and relaxed it. r²SCAN at 500 eV (PAW, Γ point, dipole correction) then relaxed it for up to 12 steps, towards 0.12 eV/Å. Atoms tagged 0 stayed where the potentials put them, and those tagged 2 moved as one body. The undoped stacks' and crystalline oxides' values were calculated beforehand in the DFT code, with the same PAW files. A threshold shift is the vacuum step of a blank, which is the same stack with a layer of HfO₂, less this stack's.", "check_against_measurements": "This method missed its check: for six elements, differences between mean shifts were 0.32 V off, where 0.25 was allowed and predicting no change gives 0.44. That supports a large change's direction, and not its size. The other quantities are unchecked. No measured shift was compared for Lu. No measured shift was compared for Tl.", "limits": "There is no silicon channel, gate metal or fixed charge, and the layer was put at the interface by hand. The potentials have no explicit long-range electrostatics. PET-MAD's energies favour large dipoles more than r²SCAN's do, so it probably exaggerates differences between layers. The slab's free faces can set its gap. The melt's height is fixed by an assumed volume for each oxide, which the added thickness mostly repeats.", "note": "This is one small glass. Its step scatters from glass to glass by 0.6 to 1.2 V, depending on the layer, so only the mean of many is a prediction. A state's shares are as the DFT code divides it among the atoms, and another division would give other shares.", "zero_of_the_shifts": "The blank only adds HfO₂ to HfO₂, which should shift nothing, yet its vacuum step lies 0.26 ± 0.05 V from that of the stack with no layer, for an unknown cause. So the zero of these shifts is unsure by about that much, and those from the blank were mostly more negative than the measured ones.", "threshold_shift_of_all_cells_V": {"mean": -0.734, "standard_error": 0.084, "cells": 125, "mean_from_the_stack_with_no_layer": -0.454}, "r2SCAN": {"vacuum_step_hafnia_less_silica_eV": -0.694, "slab_gap_eV": 3.462, "highest_filled_state_shares": {"O": 0.61, "Si": 0.01, "Hf": 0.02, "Lu": 0.02, "Tl": 0.34}, "lowest_empty_state_shares": {"O": 0.36, "Si": 0.01, "Hf": 0.09, "Lu": 0.03, "Tl": 0.5}, "threshold_shift_V": -0.826, "largest_force_left_eV_per_angstrom": 0.272, "dopants": {"Lu": {"effective_coordination_number": 4.63, "oxygen_bond_angstrom": 2.191, "share_of_its_oxygens_on_Si": 0.33, "share_of_its_oxygens_on_Hf": 0.67}, "Tl": {"effective_coordination_number": 4.0, "oxygen_bond_angstrom": 2.649, "share_of_its_oxygens_on_Si": 0.38, "share_of_its_oxygens_on_Hf": 0.62}}, "Si_O_Si_bridges": 44, "oxygens_on_one_Si": 8, "O_O_bonds": 0}, "structure_from_the_learned_potentials": {"cell_angstrom": [10.5, 10.5, 29.0], "elements": "O Si O Si O O O Si O O Si Si O O Si Si O Si O Si O O O O O O Si O O Si Si O Si O O O O O O O O O Si O Si Si Si Si O O O O O O O O Si Si O O O O Si Si O O Si O O O O Si O O Hf O Hf O O O O O O O Hf Hf O Hf O O O O O O O O O O O Hf O Hf O O O Hf Hf O Hf O Hf O O O O Hf O O O O O Hf Hf Hf O Hf O Hf O O O O O Hf Hf O Hf Hf Hf O Hf O Hf O Lu O Lu O O Tl O Lu Tl Tl Tl O Lu O O O", "tags": "1001101011100111000101100011100111001000000110010111100010001011001111101211211111111112221221112222222121112221222121212221111122212112222111221111111111111111", "positions_angstrom": [[5.577, 0.73, 12.038], [8.084, 5.656, 6.513], [2.458, 1.23, 7.71], [9.829, 3.625, 11.472], [4.131, 6.077, 9.81], [4.621, 7.228, 5.418], [2.405, 3.466, 9.649], [8.967, 0.831, 7.098], [4.214, 7.139, 12.154], [5.888, 7.938, 10.298], [2.445, 3.456, 11.235], [7.81, 8.662, 6.715], [7.625, 8.585, 8.348], [8.154, 9.322, 15.626], [3.24, 6.31, 11.128], [6.565, 9.121, 9.415], [8.011, 5.58, 8.142], [2.859, 3.557, 5.68], [8.404, 7.239, 6.186], [0.138, 7.151, 16.635], [5.014, 1.647, 7.156], [9.067, 6.668, 16.64], [9.532, 4.218, 9.985], [6.356, 9.006, 6.083], [0.539, 3.223, 7.878], [4.599, 8.04, 7.882], [5.293, 2.229, 11.372], [8.579, 6.532, 10.63], [6.757, 6.284, 12.35], [5.016, 5.669, 5.832], [3.93, 6.607, 8.308], [7.316, 9.986, 10.558], [1.239, 7.386, 9.138], [2.95, 4.894, 11.828], [9.648, 1.973, 6.149], [4.716, 5.544, 7.41], [1.402, 0.959, 10.035], [10.43, 6.488, 8.866], [6.643, 5.344, 5.748], [5.637, 10.237, 8.671], [2.336, 6.854, 8.066], [2.965, 3.714, 7.292], [6.07, 1.26, 8.303], [5.927, 3.255, 12.414], [5.788, 7.479, 11.859], [10.417, 3.417, 6.359], [4.815, 8.59, 6.352], [9.582, 0.573, 12.081], [9.85, 0.458, 8.392], [9.909, 10.072, 10.851], [8.167, 0.061, 12.854], [0.922, 3.402, 11.842], [1.891, 7.109, 10.655], [3.967, 4.629, 5.085], [7.546, 1.38, 7.656], [0.984, 8.976, 8.957], [6.794, 10.184, 12.064], [3.644, 0.997, 6.567], [3.87, 9.921, 6.137], [9.304, 4.615, 6.128], [3.609, 2.345, 11.584], [1.226, 3.705, 5.377], [9.111, 5.683, 9.36], [8.416, 6.213, 12.226], [8.76, 9.914, 6.31], [3.258, 1.998, 5.321], [0.333, 10.397, 9.52], [6.182, 8.82, 12.729], [5.767, 2.106, 9.76], [9.063, 7.313, 13.182], [0.119, 0.23, 13.264], [2.073, 2.758, 8.244], [8.468, 7.712, 20.257], [3.223, 9.111, 22.093], [6.579, 1.349, 19.736], [4.956, 7.89, 20.209], [1.47, 7.997, 22.378], [0.394, 7.926, 18.063], [1.598, 7.625, 20.326], [3.33, 5.321, 18.106], [3.855, 0.176, 17.783], [6.068, 2.158, 17.956], [4.956, 2.662, 20.202], [6.852, 4.748, 18.265], [3.131, 1.254, 19.76], [3.372, 6.674, 19.71], [5.656, 9.044, 16.413], [10.221, 0.084, 23.481], [8.47, 4.182, 23.907], [4.969, 4.181, 23.915], [4.906, 0.106, 20.032], [8.472, 1.376, 23.856], [1.473, 9.436, 23.905], [3.377, 8.112, 18.145], [6.802, 5.779, 15.543], [0.919, 5.182, 19.357], [10.22, 9.112, 22.092], [8.469, 9.434, 23.907], [4.97, 6.624, 23.858], [3.222, 5.331, 23.483], [10.218, 1.334, 21.896], [3.223, 0.081, 23.484], [1.468, 6.625, 23.85], [8.374, 2.483, 20.174], [1.467, 1.377, 23.854], [10.085, 3.517, 19.758], [10.275, 6.862, 19.808], [1.393, 2.626, 20.254], [6.721, 0.082, 23.483], [3.223, 3.862, 22.092], [8.469, 2.746, 22.381], [10.141, 3.49, 17.746], [6.717, 3.862, 22.094], [3.222, 1.335, 21.901], [4.971, 9.432, 23.911], [1.638, 4.259, 17.556], [6.715, 6.585, 21.901], [1.665, 0.021, 19.194], [6.718, 9.113, 22.091], [3.133, 2.689, 18.256], [10.22, 6.584, 21.897], [8.469, 7.997, 22.381], [6.719, 5.33, 23.485], [1.986, 9.522, 17.596], [5.054, 5.384, 19.927], [7.159, 7.629, 16.287], [2.036, 0.366, 16.078], [3.494, 1.793, 16.412], [1.473, 4.183, 23.907], [3.222, 6.585, 21.9], [4.974, 1.375, 23.86], [5.102, 1.353, 15.201], [8.472, 6.623, 23.851], [5.23, 9.165, 18.563], [6.979, 6.222, 19.777], [10.222, 3.86, 22.092], [4.971, 7.994, 22.382], [1.472, 2.746, 22.38], [10.222, 5.331, 23.48], [8.885, 5.254, 19.772], [4.988, 3.923, 18.441], [2.074, 3.168, 15.919], [4.97, 2.744, 22.384], [6.719, 1.336, 21.9], [9.673, 9.011, 14.224], [7.633, 2.706, 15.651], [6.816, 0.637, 16.416], [1.013, 5.802, 16.455], [4.69, 3.764, 16.287], [0.053, 2.345, 14.84], [0.618, 8.31, 15.611], [8.241, 4.471, 16.755], [3.929, 9.413, 14.537], [3.854, 6.01, 15.602], [2.781, 10.246, 11.441], [6.98, 10.323, 18.46], [5.973, 3.357, 14.598], [9.253, 2.118, 11.688], [6.625, 7.476, 18.205], [9.077, 4.702, 12.477]]}, "structure_after_r2SCAN": {"cell_angstrom": [10.5, 10.5, 29.0], "elements": "O Si O Si O O O Si O O Si Si O O Si Si O Si O Si O O O O O O Si O O Si Si O Si O O O O O O O O O Si O Si Si Si Si O O O O O O O O Si Si O O O O Si Si O O Si O O O O Si O O Hf O Hf O O O O O O O Hf Hf O Hf O O O O O O O O O O O Hf O Hf O O O Hf Hf O Hf O Hf O O O O Hf O O O O O Hf Hf Hf O Hf O Hf O O O O O Hf Hf O Hf Hf Hf O Hf O Hf O Lu O Lu O O Tl O Lu Tl Tl Tl O Lu O O O", "tags": "1001101011100111000101100011100111001000000110010111100010001011001111101211211111111112221221112222222121112221222121212221111122212112222111221111111111111111", "positions_angstrom": [[5.549, 0.699, 11.935], [8.084, 5.656, 6.513], [2.458, 1.23, 7.71], [9.819, 3.613, 11.43], [4.113, 6.072, 9.806], [4.621, 7.228, 5.418], [2.407, 3.465, 9.646], [8.967, 0.831, 7.098], [4.192, 7.196, 12.103], [5.883, 7.933, 10.239], [2.436, 3.476, 11.234], [7.81, 8.662, 6.715], [7.625, 8.585, 8.348], [8.812, 9.067, 15.378], [3.218, 6.326, 11.118], [6.573, 9.135, 9.407], [8.011, 5.58, 8.142], [2.859, 3.557, 5.68], [8.404, 7.239, 6.186], [0.767, 6.808, 16.092], [5.014, 1.647, 7.156], [9.703, 6.321, 16.231], [9.55, 4.231, 9.952], [6.356, 9.006, 6.083], [0.539, 3.223, 7.878], [4.599, 8.04, 7.882], [5.298, 2.213, 11.306], [8.568, 6.518, 10.637], [6.661, 6.22, 12.266], [5.016, 5.669, 5.832], [3.93, 6.607, 8.308], [7.352, 9.986, 10.532], [1.235, 7.392, 9.132], [2.935, 4.917, 11.823], [9.648, 1.973, 6.149], [4.716, 5.544, 7.41], [1.391, 0.953, 10.043], [10.43, 6.488, 8.866], [6.643, 5.344, 5.748], [5.637, 10.237, 8.671], [2.336, 6.854, 8.066], [2.965, 3.714, 7.292], [6.07, 1.26, 8.303], [6.054, 3.238, 12.245], [5.773, 7.481, 11.789], [10.417, 3.417, 6.359], [4.815, 8.59, 6.352], [9.57, 0.619, 12.045], [9.85, 0.458, 8.392], [9.908, 10.036, 10.862], [8.158, 0.13, 12.83], [0.905, 3.417, 11.809], [1.865, 7.122, 10.656], [3.967, 4.629, 5.085], [7.546, 1.38, 7.656], [0.984, 8.976, 8.957], [6.806, 10.2, 12.027], [3.644, 0.997, 6.567], [3.87, 9.921, 6.137], [9.304, 4.615, 6.128], [3.629, 2.387, 11.578], [1.226, 3.705, 5.377], [9.11, 5.689, 9.357], [8.316, 6.122, 12.202], [8.76, 9.914, 6.31], [3.258, 1.998, 5.321], [0.331, 10.387, 9.525], [6.247, 8.796, 12.65], [5.758, 2.124, 9.704], [8.904, 7.192, 13.227], [0.204, 0.332, 13.149], [2.073, 2.758, 8.244], [9.154, 7.508, 19.816], [3.916, 8.895, 21.667], [7.292, 1.102, 19.309], [5.703, 7.622, 19.786], [2.164, 7.781, 21.953], [1.079, 7.678, 17.481], [2.27, 7.437, 19.846], [3.97, 5.058, 17.754], [4.517, -0.086, 17.484], [6.723, 1.919, 17.546], [5.654, 2.418, 19.799], [7.498, 4.493, 17.886], [3.898, 1.0, 19.392], [4.076, 6.41, 19.321], [6.285, 8.738, 16.0], [10.915, -0.132, 23.056], [9.164, 3.966, 23.482], [5.662, 3.965, 23.489], [5.66, -0.156, 19.654], [9.166, 1.16, 23.431], [2.167, 9.22, 23.479], [4.117, 7.813, 17.769], [7.37, 5.394, 15.159], [1.558, 4.968, 18.924], [10.914, 8.896, 21.666], [9.163, 9.218, 23.482], [5.664, 6.408, 23.432], [3.916, 5.115, 23.058], [10.912, 1.118, 21.471], [3.916, -0.135, 23.058], [2.161, 6.409, 23.424], [9.058, 2.259, 19.749], [2.16, 1.161, 23.428], [10.762, 3.314, 19.399], [10.939, 6.644, 19.36], [2.077, 2.45, 19.827], [7.415, -0.134, 23.058], [3.917, 3.646, 21.667], [9.163, 2.53, 21.956], [10.784, 3.265, 17.384], [7.41, 3.646, 21.668], [3.916, 1.119, 21.476], [5.665, 9.216, 23.485], [2.3, 3.944, 17.173], [7.409, 6.369, 21.476], [2.391, -0.25, 19.061], [7.412, 8.897, 21.666], [3.806, 2.425, 17.897], [10.914, 6.368, 21.471], [9.163, 7.781, 21.955], [7.413, 5.114, 23.06], [2.654, 9.164, 17.53], [5.724, 5.132, 19.546], [7.772, 7.338, 15.798], [2.605, -0.117, 15.917], [4.099, 1.472, 16.081], [2.167, 3.967, 23.481], [3.916, 6.369, 21.474], [5.668, 1.159, 23.434], [5.684, 1.083, 14.897], [9.166, 6.407, 23.426], [5.982, 8.911, 18.149], [7.636, 6.006, 19.358], [10.916, 3.644, 21.666], [5.664, 7.778, 21.957], [2.166, 2.53, 21.954], [10.915, 5.115, 23.055], [9.54, 5.047, 19.38], [5.636, 3.675, 18.067], [2.478, 2.627, 15.65], [5.664, 2.528, 21.958], [7.413, 1.12, 21.474], [10.108, 8.807, 13.836], [8.242, 2.505, 15.272], [7.482, 0.446, 15.957], [1.714, 5.486, 16.03], [5.136, 3.493, 15.944], [0.465, 1.099, 15.762], [1.087, 7.772, 14.847], [8.912, 4.207, 16.396], [4.245, 9.017, 14.436], [4.386, 5.864, 15.31], [2.559, 10.419, 11.802], [7.682, 10.1, 18.021], [6.544, 3.334, 14.353], [9.225, 2.114, 11.553], [7.336, 7.212, 17.743], [8.986, 4.626, 12.442]]}, "run_times": ["melt and quench of 2 cells with the learned potential PET-MAD, 64 runs (160 atoms): 1,968 to 5,215 s each on 4 vCPUs (AMD EPYC, Intel Xeon).", "r²SCAN relaxation, 125 runs (160 atoms): 128 to 1,288 s each on 16 vCPUs (AMD EPYC, Intel Xeon).", "HSE06 single point, 4 runs (160 atoms): 514 to 918 s each on 16 vCPUs (AMD EPYC, Intel Xeon)."]}